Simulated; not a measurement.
{"material": "LaIr₂ on CdS(000-1)", "family": "metallic compounds on III–V and II–VI semiconductors", "design": {"semiconductor": "CdS", "face": "(000-1)", "contact": "LaIr2"}, "name": "LaIr₂ on CdS(000-1)", "semiconductor": "CdS", "semiconductor_face": "(000-1)", "contact": "LaIr2", "contact_structure": "relaxed from COD 2310884", "contact_space_group": "Fd-3m", "spin": "none, so any magnetic order is left out", "terminating_element": null, "segregated_element": null, "method": "Periodic cells of alternating semiconductor and contact, each with two interfaces and its own orientation of the contact, which takes the strain. The learned potential PET-MAD chose each cell's endings and arrangement. Our DFT code then relaxed all but the semiconductor's middle in r²SCAN (PAW, 480 eV). A barrier joins r²SCAN's Fermi level to the bulk's HSE06 band edges through the electrostatic potential in that middle, with spin–orbit coupling in the valence edge. It is the named face's, and the interface energy is the mean of that face's and the opposite one's. The interface energy is against the bulk semiconductor and the strained contact, whose strain energy is the learned potential's, at the chemical potentials given, which are in the middle of any range that is left free, and against the pure element for any added atoms. That with no reservoir has each cell at the potentials that favour it least, of those that the two crystals allow. A relaxation has settled once its forces are under 0.12 eV/Å and the next step promises under 0.03 eV, or once they are under 0.35 eV/Å and two steps have gained under 0.03 eV.", "check_against_measurements": {"summary": "This method failed its comparison with measurements on such contacts. Against 47 published barriers of cleanly laid contacts on III–V crystals, nearly all pure metals and two on an antimony-covered face, it was 0.30 eV off (root mean square), and 0.19 eV too low on average. The difference between two contacts on one crystal was 0.22 eV off, which is worse than the 0.17 eV of predicting none, though the difference between two semiconductors under one metal did beat that. These compounds, the ordered alloys and interface energies are unchecked. So these values are this method's, and aren't known to be a real contact's.", "properties": {}}, "notes": ["on this polar face the barrier is rough, as the potential's slope in the semiconductor's middle is followed in a straight line to the face", "every interface is clean and at 0 K; the search lets the outer 3 to 4 Å of each crystal mix, which for a reactive metal can take up most or all of the contact, as that may be only 11 Å thick", "the search is short and can miss the lowest arrangement, and the barriers have no image lowering or band bending", "the k-mesh is shifted to leave out the zone's centre, so states at a band's very edge aren't sampled; a negative barrier means that the Fermi level lies in the band, and its size is rough", "VASP supplied the band edges' small steps from the k-mesh to the true extrema, and the spin–orbit shift", "the search could add or remove outer atoms, so the element that meets the contact needn't be the one that usually ends this face", "the comparison with measurements above has no II–VI crystal; in a separate one, electron barriers on ZnS, ZnTe and CdTe were nearly 0.4 eV too low"], "caution": "Some of these results are doubtful; see the notes after them.", "electron_barrier_eV": 0.05, "hole_barrier_eV": 2.12, "hse06_band_gap_eV": 2.16, "interface_energy_J_per_m2": -0.65, "interface_energy_with_no_reservoir_J_per_m2": 0.54, "values_are": "means over the cells", "cells_without_a_result": 0, "barrier_standard_error_eV": 0.14, "barrier_standard_error_is": "from the 0.14 eV by which such a contact's cells usually scatter", "chemical_potentials_against_the_elements_eV": {"Cd": -0.81, "S": -0.81, "La": -1.18, "Ir": -0.59}, "cells": [{"contact_face": "(111)", "contact_strains_percent": [1.3, 1.3], "area_angstrom2": 105.4, "formula": "Cd49Ir51La34S56", "electron_barrier_eV": 0.05, "hole_barrier_eV": 2.12, "interface_energy_J_per_m2": -0.65, "rough_electron_barrier_at_the_opposite_face_eV": -0.62, "depth_of_the_deepest_atom_whose_bonding_differs_from_the_bulks_angstrom": 4.6, "k_mesh": [4, 4, 1], "largest_force_eV_per_angstrom": 0.024, "relaxation_settled": true, "thickest_mixed_layer_angstrom": 3.7, "contact_atoms": 85, "contact_atoms_over_3.6_angstrom_from_the_semiconductors": 57, "structure_from_the_learned_potential": {"lattice_angstrom": [[8.341, 7.223, 0.0], [-10.426, 3.612, 0.0], [6.85, -0.089, 41.566]], "species": ["Ir", "Ir", "Ir", "Ir", "Ir", "Ir", "Ir", "Ir", "Ir", "Ir", "Ir", "Ir", "La", "La", "La", "Ir", "Ir", "Ir", "La", "Ir", "La", "La", "La", "S", "S", "S", "S", "S", "S", "S", "S", "La", "La", "Cd", "Cd", "Cd", "Cd", "Cd", "Cd", "S", "S", "S", "S", "S", "S", "S", "Cd", "Cd", "Cd", "Cd", "Cd", "Cd", "Cd", "Cd", "S", "S", "S", "S", "S", "S", "S", "Cd", "Cd", "Cd", "Cd", "Cd", "Cd", "Cd", "S", "S", "S", "S", "S", "S", "S", "Cd", "Cd", "Cd", "Cd", "Cd", "Cd", "Cd", "S", "S", "S", "S", "S", "S", "S", "Cd", "Cd", "Cd", "Cd", "Cd", "Cd", "Cd", "S", "S", "S", "S", "S", "S", "S", "Cd", "Cd", "Cd", "Cd", "Cd", "Cd", "Cd", "S", "S", "S", "S", "S", "S", "S", "Cd", "Cd", "La", "La", "Cd", "S", "Cd", "Cd", "Cd", "S", "S", "S", "S", "S", "La", "La", "La", "La", "Cd", "Ir", "Ir", "Ir", "La", "La", "La", "Ir", "Ir", "Ir", "Ir", "Ir", "Ir", "Ir", "Ir", "Ir", "Ir", "Ir", "Ir", "La", "La", "La", "La", "Ir", "Ir", "Ir", "Ir", "La", "La", "La", "La", "Ir", "Ir", "Ir", "Ir", "Ir", "Ir", "Ir", "Ir", "Ir", "Ir", "Ir", "Ir", "La", "La", "La", "La", "Ir", "Ir", "Ir", "Ir", "La", "La", "La", "La"], "cartesian_positions_angstrom": [[-2.717, 2.572, -15.844], [-1.726, 9.953, -15.738], [1.034, 8.963, -15.71], [3.563, 7.985, -15.756], [6.139, 7.07, -15.747], [1.982, 3.536, -15.787], [-3.267, 5.222, -15.692], [-0.619, 4.353, -15.724], [-7.914, 4.399, -15.688], [1.513, 6.193, -15.557], [-5.817, 6.206, -15.61], [-3.825, 7.994, -15.522], [-5.496, 3.654, -14.003], [0.12, 1.699, -14.016], [4.036, 5.082, -13.694], [-2.157, 3.821, -13.602], [2.207, 7.795, -13.485], [-7.532, 6.011, -13.554], [-0.631, 8.871, -13.367], [-3.372, 9.616, -13.422], [-3.108, 0.968, -13.222], [0.402, 5.264, -13.047], [-3.413, 6.375, -12.972], [-6.754, 2.222, -11.814], [-10.394, 3.609, -11.65], [2.17, 3.645, -11.605], [-4.396, 8.588, -11.498], [3.276, 6.988, -11.364], [-1.984, 3.017, -11.422], [-1.123, 6.843, -11.275], [-5.08, 5.053, -11.068], [-7.855, 4.596, -10.986], [-4.486, 2.395, -10.083], [4.973, 6.329, -9.575], [-3.946, 6.854, -9.367], [-2.296, 10.655, -9.057], [-0.056, 7.45, -9.068], [2.24, 3.922, -8.984], [-1.523, 3.565, -8.972], [-2.258, 1.134, -8.215], [-8.572, 4.964, -8.141], [1.996, 8.593, -8.074], [-2.212, 8.363, -8.071], [4.45, 4.443, -8.041], [0.21, 5.037, -8.062], [-3.927, 4.56, -8.002], [-6.357, 3.855, -7.642], [-8.341, 4.816, -5.5], [4.17, 4.816, -5.5], [-4.17, 4.816, -5.5], [-2.085, 8.427, -5.5], [-2.085, 1.204, -5.5], [0.0, 4.816, -5.5], [2.085, 8.427, -5.5], [-6.256, 3.612, -4.666], [-4.17, 7.223, -4.666], [-2.085, 3.612, -4.666], [0.0, 7.223, -4.666], [0.0, 0.0, -4.666], [2.085, 3.612, -4.666], [4.17, 7.223, -4.666], [-6.256, 3.612, -2.112], [-4.17, 7.223, -2.112], [-2.085, 3.612, -2.112], [0.0, 7.223, -2.112], [0.0, 0.0, -2.112], [2.085, 3.612, -2.112], [4.17, 7.223, -2.112], [-8.341, 4.816, -1.277], [4.17, 4.816, -1.277], [-4.17, 4.816, -1.277], [-2.085, 8.427, -1.277], [-2.085, 1.204, -1.277], [0.0, 4.816, -1.277], [2.085, 8.427, -1.277], [-8.341, 4.816, 1.277], [4.17, 4.816, 1.277], [-4.17, 4.816, 1.277], [-2.085, 8.427, 1.277], [-2.085, 1.204, 1.277], [0.0, 4.816, 1.277], [2.085, 8.427, 1.277], [-6.256, 3.612, 2.112], [-4.17, 7.223, 2.112], [-2.085, 3.612, 2.112], [0.0, 7.223, 2.112], [0.0, 0.0, 2.112], [2.085, 3.612, 2.112], [4.17, 7.223, 2.112], [-6.256, 3.612, 4.666], [-4.17, 7.223, 4.666], [-2.085, 3.612, 4.666], [0.0, 7.223, 4.666], [0.0, 0.0, 4.666], [2.085, 3.612, 4.666], [4.17, 7.223, 4.666], [-8.341, 4.816, 5.5], [4.17, 4.816, 5.5], [-4.17, 4.816, 5.5], [-2.085, 8.427, 5.5], [-2.085, 1.204, 5.5], [0.0, 4.816, 5.5], [2.085, 8.427, 5.5], [4.215, 4.81, 7.974], [1.862, 8.55, 7.989], [-1.992, 1.094, 7.989], [-0.072, 4.816, 8.003], [-4.19, 5.012, 8.033], [-2.016, 8.319, 8.057], [-8.248, 4.851, 8.057], [-1.962, 10.764, 8.786], [-4.171, 7.374, 8.926], [-2.179, 3.472, 8.892], [2.098, 3.684, 8.96], [4.002, 7.289, 8.992], [-6.17, 3.636, 9.005], [0.076, 7.119, 9.155], [5.471, 6.622, 11.022], [-0.37, 0.62, 11.263], [-4.246, 2.784, 11.082], [2.089, 5.717, 10.997], [-0.435, 3.436, 11.02], [-3.382, 5.492, 11.575], [-4.538, 7.691, 12.047], [-0.961, 5.964, 12.237], [-8.422, 5.019, 12.514], [3.154, 7.656, 12.818], [-6.061, 3.795, 13.03], [-1.966, 9.559, 13.1], [-2.587, 2.579, 13.433], [2.624, 3.941, 13.197], [0.616, 8.794, 14.098], [5.97, 7.208, 14.306], [-3.45, 5.0, 14.452], [0.096, 3.212, 14.483], [-5.594, 7.596, 14.716], [-0.533, 5.984, 14.882], [-4.701, 2.158, 14.812], [-9.805, 3.921, 14.86], [2.468, 6.12, 15.34], [-6.969, 4.723, 15.575], [-2.5, 8.17, 15.595], [4.564, 8.076, 16.893], [2.01, 9.068, 16.856], [-4.308, 3.69, 16.967], [-4.742, 6.388, 17.113], [7.294, 7.213, 17.012], [5.172, 5.489, 17.07], [1.037, 1.891, 17.019], [-0.541, 10.001, 17.114], [-2.095, 5.557, 17.098], [0.005, 7.319, 17.136], [0.534, 4.64, 17.085], [3.143, 3.707, 17.204], [-1.643, 2.767, 18.137], [-6.831, 4.568, 18.851], [2.555, 6.454, 18.747], [-2.642, 8.222, 18.844], [0.494, 8.834, 19.273], [5.673, 7.008, 19.214], [-3.714, 5.188, 19.23], [1.534, 3.408, 19.273], [-4.644, 2.192, 19.707], [0.389, 0.467, 19.812], [-0.592, 5.722, 19.81], [4.646, 4.032, 19.86], [1.527, 7.611, 21.474], [6.704, 5.84, 21.526], [-2.636, 3.961, 21.355], [2.551, 2.189, 21.478], [-7.323, 3.069, 21.472], [-2.135, 1.304, 21.43], [-3.168, 6.713, 21.47], [2.052, 4.91, 21.479], [-1.049, 8.522, 21.472], [4.16, 6.714, 21.534], [-5.237, 4.896, 21.463], [-0.077, 3.08, 21.391], [-4.681, 2.125, 23.112], [0.411, 0.358, 23.166], [-0.553, 5.787, 23.113], [4.669, 4.06, 23.151], [-2.621, 8.229, 23.652], [2.573, 6.415, 23.702], [-6.815, 4.546, 23.617], [-1.605, 2.783, 23.654], [0.504, 8.784, 24.29], [5.679, 7.006, 24.685], [-3.685, 5.203, 24.137], [1.524, 3.395, 24.169]]}, "structure_relaxed_in_r2scan": {"lattice_angstrom": [[8.341, 7.223, 0.0], [-10.426, 3.612, 0.0], [6.879, -0.102, 41.551]], "species": ["Ir", "Ir", "Ir", "Ir", "Ir", "Ir", "Ir", "Ir", "Ir", "Ir", "Ir", "Ir", "La", "La", "La", "Ir", "Ir", "Ir", "La", "Ir", "La", "La", "La", "S", "S", "S", "S", "S", "S", "S", "S", "La", "La", "Cd", "Cd", "Cd", "Cd", "Cd", "Cd", "S", "S", "S", "S", "S", "S", "S", "Cd", "Cd", "Cd", "Cd", "Cd", "Cd", "Cd", "Cd", "S", "S", "S", "S", "S", "S", "S", "Cd", "Cd", "Cd", "Cd", "Cd", "Cd", "Cd", "S", "S", "S", "S", "S", "S", "S", "Cd", "Cd", "Cd", "Cd", "Cd", "Cd", "Cd", "S", "S", "S", "S", "S", "S", "S", "Cd", "Cd", "Cd", "Cd", "Cd", "Cd", "Cd", "S", "S", "S", "S", "S", "S", "S", "Cd", "Cd", "Cd", "Cd", "Cd", "Cd", "Cd", "S", "S", "S", "S", "S", "S", "S", "Cd", "Cd", "La", "La", "Cd", "S", "Cd", "Cd", "Cd", "S", "S", "S", "S", "S", "La", "La", "La", "La", "Cd", "Ir", "Ir", "Ir", "La", "La", "La", "Ir", "Ir", "Ir", "Ir", "Ir", "Ir", "Ir", "Ir", "Ir", "Ir", "Ir", "Ir", "La", "La", "La", "La", "Ir", "Ir", "Ir", "Ir", "La", "La", "La", "La", "Ir", "Ir", "Ir", "Ir", "Ir", "Ir", "Ir", "Ir", "Ir", "Ir", "Ir", "Ir", "La", "La", "La", "La", "Ir", "Ir", "Ir", "Ir", "La", "La", "La", "La"], "cartesian_positions_angstrom": [[-2.726, 2.567, -15.837], [-1.73, 9.9, -15.728], [0.984, 8.944, -15.692], [3.535, 7.98, -15.763], [6.141, 7.078, -15.767], [1.967, 3.517, -15.812], [-3.277, 5.233, -15.691], [-0.658, 4.366, -15.708], [-7.946, 4.389, -15.68], [1.484, 6.184, -15.566], [-5.856, 6.204, -15.625], [-3.842, 7.982, -15.517], [-5.571, 3.609, -14.034], [0.108, 1.677, -14.111], [4.014, 5.088, -13.724], [-2.207, 3.856, -13.592], [2.129, 7.803, -13.509], [-7.58, 6.049, -13.527], [-0.709, 8.782, -13.299], [-3.393, 9.563, -13.431], [-3.12, 0.995, -13.253], [0.412, 5.203, -13.005], [-3.56, 6.307, -12.942], [-6.81, 2.214, -11.786], [-10.438, 3.645, -11.71], [2.31, 3.727, -11.566], [-4.395, 8.556, -11.48], [3.338, 7.043, -11.37], [-1.991, 3.012, -11.441], [-1.211, 6.739, -11.237], [-5.105, 4.988, -10.965], [-7.89, 4.627, -11.01], [-4.477, 2.361, -10.085], [4.916, 6.272, -9.524], [-3.898, 6.829, -9.357], [-2.367, 10.671, -9.113], [-0.046, 7.474, -9.097], [2.225, 3.862, -8.947], [-1.531, 3.63, -9.012], [-2.294, 1.133, -8.199], [-8.659, 4.954, -8.144], [1.97, 8.647, -8.055], [-2.201, 8.387, -8.062], [4.46, 4.344, -7.998], [0.228, 5.065, -8.043], [-3.867, 4.552, -7.976], [-6.36, 3.954, -7.709], [-8.341, 4.816, -5.5], [4.17, 4.816, -5.5], [-4.17, 4.816, -5.5], [-2.085, 8.427, -5.5], [-2.085, 1.204, -5.5], [0.0, 4.816, -5.5], [2.085, 8.427, -5.5], [-6.256, 3.612, -4.666], [-4.17, 7.223, -4.666], [-2.085, 3.612, -4.666], [0.0, 7.223, -4.666], [0.0, 0.0, -4.666], [2.085, 3.612, -4.666], [4.17, 7.223, -4.666], [-6.256, 3.612, -2.112], [-4.17, 7.223, -2.112], [-2.085, 3.612, -2.112], [0.0, 7.223, -2.112], [0.0, 0.0, -2.112], [2.085, 3.612, -2.112], [4.17, 7.223, -2.112], [-8.341, 4.816, -1.277], [4.17, 4.816, -1.277], [-4.17, 4.816, -1.277], [-2.085, 8.427, -1.277], [-2.085, 1.204, -1.277], [0.0, 4.816, -1.277], [2.085, 8.427, -1.277], [-8.341, 4.816, 1.277], [4.17, 4.816, 1.277], [-4.17, 4.816, 1.277], [-2.085, 8.427, 1.277], [-2.085, 1.204, 1.277], [0.0, 4.816, 1.277], [2.085, 8.427, 1.277], [-6.256, 3.612, 2.112], [-4.17, 7.223, 2.112], [-2.085, 3.612, 2.112], [0.0, 7.223, 2.112], [0.0, 0.0, 2.112], [2.085, 3.612, 2.112], [4.17, 7.223, 2.112], [-6.256, 3.612, 4.666], [-4.17, 7.223, 4.666], [-2.085, 3.612, 4.666], [0.0, 7.223, 4.666], [0.0, 0.0, 4.666], [2.085, 3.612, 4.666], [4.17, 7.223, 4.666], [-8.341, 4.816, 5.5], [4.17, 4.816, 5.5], [-4.17, 4.816, 5.5], [-2.085, 8.427, 5.5], [-2.085, 1.204, 5.5], [0.0, 4.816, 5.5], [2.085, 8.427, 5.5], [4.225, 4.823, 7.996], [1.886, 8.535, 8.025], [-2.013, 1.092, 8.022], [-0.047, 4.833, 8.034], [-4.166, 4.959, 8.06], [-2.011, 8.304, 8.095], [-8.219, 4.843, 8.092], [-1.952, 10.76, 8.73], [-4.171, 7.332, 8.878], [-2.14, 3.478, 8.884], [2.112, 3.68, 8.953], [4.004, 7.288, 8.982], [-6.158, 3.627, 9.036], [0.082, 7.124, 9.187], [5.486, 6.545, 11.046], [-0.438, 0.596, 11.236], [-4.154, 2.79, 11.123], [2.163, 5.715, 11.048], [-0.252, 3.394, 11.04], [-3.373, 5.495, 11.57], [-4.56, 7.663, 12.155], [-0.939, 5.89, 12.277], [-8.463, 4.937, 12.497], [3.174, 7.696, 12.875], [-6.033, 3.755, 13.058], [-1.983, 9.577, 13.141], [-2.544, 2.619, 13.471], [2.611, 3.94, 13.234], [0.585, 8.793, 14.168], [5.947, 7.238, 14.326], [-3.462, 5.028, 14.47], [0.112, 3.25, 14.536], [-5.63, 7.592, 14.763], [-0.514, 6.002, 14.926], [-4.72, 2.19, 14.842], [-9.795, 3.942, 14.927], [2.478, 6.202, 15.4], [-6.961, 4.723, 15.574], [-2.572, 8.224, 15.634], [4.584, 8.158, 16.938], [1.987, 9.107, 16.92], [-4.312, 3.693, 17.01], [-4.753, 6.419, 17.15], [7.276, 7.283, 17.06], [5.14, 5.51, 17.073], [0.997, 1.907, 17.091], [-0.551, 10.029, 17.161], [-2.099, 5.563, 17.112], [-0.026, 7.346, 17.165], [0.494, 4.665, 17.152], [3.104, 3.73, 17.182], [-1.659, 2.792, 18.284], [-6.828, 4.584, 18.826], [2.57, 6.481, 18.774], [-2.672, 8.239, 18.88], [0.51, 8.832, 19.278], [5.669, 7.023, 19.226], [-3.695, 5.206, 19.238], [1.536, 3.448, 19.284], [-4.666, 2.219, 19.75], [0.426, 0.475, 19.835], [-0.575, 5.764, 19.836], [4.624, 4.018, 19.885], [1.522, 7.617, 21.484], [6.703, 5.851, 21.531], [-2.632, 3.966, 21.362], [2.566, 2.194, 21.473], [-7.351, 3.088, 21.466], [-2.133, 1.297, 21.427], [-3.177, 6.711, 21.485], [2.045, 4.917, 21.491], [-1.061, 8.537, 21.486], [4.146, 6.72, 21.511], [-5.247, 4.914, 21.456], [-0.071, 3.091, 21.404], [-4.698, 2.119, 23.125], [0.427, 0.366, 23.153], [-0.56, 5.787, 23.102], [4.657, 4.05, 23.135], [-2.646, 8.253, 23.662], [2.571, 6.402, 23.713], [-6.8, 4.541, 23.616], [-1.608, 2.761, 23.639], [0.511, 8.783, 24.265], [5.694, 7.0, 24.599], [-3.677, 5.187, 24.106], [1.525, 3.375, 24.162]]}}], "notes_on_the_results": {"notes": ["in cell 1 the two interfaces together are rich in the semiconductor's anions, as the search could choose among a face's endings and add atoms; a real contact with fewer to draw on could have another barrier", "at electron barriers under 0.18 eV the Fermi level is inside r²SCAN's own conduction band, whose electrons may hold the barrier up", "in its cell the two crystals have mixed, so the interface isn't abrupt: the barrier there is that of the mixed layer found, and not of the contact's own crystal and face, and the interface energy includes the heat of that reaction, as far as this thin cell and short search let it go", "the search could add or remove atoms at the chemical potentials given, as if from a reservoir, and the interface energy includes what that gained; had the two crystals been their only source, with pure elements left over, the same cells would give 0.54 J/m², or less if those elements reacted in turn", "the calculated gap is 0.2 to 0.4 eV narrower than the measured one"]}, "run_times": ["structure search with the learned potential PET-MAD (190 atoms): 1,413 s on 16 vCPUs (AMD EPYC).", "r²SCAN relaxation in our DFT code (190 atoms): 1,157 s on 60 vCPUs (AMD EPYC).", "r²SCAN single point in our DFT code (190 atoms): 1,222 s on 60 vCPUs (AMD EPYC)."]}